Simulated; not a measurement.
{"formula": "NaCaF3", "space_group": "Pnma", "property": "band gap", "method": {"name": "HSE06, without phonons or spin–orbit coupling, but for the values that name the coupling", "program": "dft"}, "values": {"band_gap_eV": 8.75, "gap_type": "direct", "valence_top_at": "Γ", "conduction_bottom_at": "Γ", "least_direct_gap_eV": 8.75, "band_gap_with_spin_orbit_eV": 8.75}, "structure": {"cell": {"a": 5.959, "b": 8.319, "c": 5.751}, "sites": [["Na", "4c", 0.0515, 0.25, 0.507], ["Ca", "4a", 0, 0, 0], ["F", "4c", 0.4189, 0.25, 0.366], ["F", "8d", 0.1818, 0.5709, 0.323]], "relaxed_in": "r²SCAN", "starting_structure": "a guess, made by putting other elements into another crystal's structure, and relaxing or resizing it with learned potentials"}, "ground_state": {"method": "r²SCAN", "program": "dft", "energy_above_hull_meV_per_atom": 70, "band_gap_eV": 7.42, "magnetic_order": "none"}, "notes_on_the_results": {"notes": ["Spin–orbit coupling doesn't change the gap in r²SCAN on this structure, and so is taken not to change HSE06's."], "on_the_method": {"known_error": "In our tests on 19 halides to which it gave over 6 eV, HSE06 was 2 eV narrower than the measured gap on average."}}, "run_times": {"this_property": ["HSE06 single point with band energies (20 atoms, 24 k-points, bands at 4 k-points): 20 s on 16 vCPUs (Intel Xeon).", "r²SCAN+SOC single point with band energies (20 atoms, 36 k-points, with a search for the band edges over many further k-points): 22 s on 16 vCPUs (Intel Xeon).", "Together these used 11 vCPU-minutes.", "Of these, the runs added for a study of the band edges with spin–orbit coupling (methods run: r²SCAN+SOC) used 5.9 vCPU-minutes.", "A calculation may also rest on runs that weren't added for it."]}}